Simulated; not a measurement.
{"formula": "NiZnSn", "space_group": "P4/nmm", "property": "Bader charges", "method": {"name": "r²SCAN, with Bader's analysis of the density", "program": "our DFT code", "known_error": "In our tests on over 100 crystals, our DFT code's and VASP's mean charges of an element differed by 0.01 e in the median, and by about 0.3 e at most, in perchlorates, where our DFT code's match a calculation with all the electrons."}, "notes": ["A Bader charge is not an oxidation state: in a salt it's usually smaller, and in an alloy it also counts how the atoms share the space.", "Our own script averages the atoms' charges, and gives any maximum of the density on a bond between two like atoms of a non-metal or metalloid to those atoms.", "Electrons between the atoms, as in an electride, count as an atom's unless the density has a maximum there.", "The values leave out spin–orbit coupling."], "caution": "The crystal's structure or ground state is in some doubt; see the notes after the results.", "structure": {"origin_choice": 2, "cell": {"a": 4.086, "c": 5.874}, "sites": [["Ni", "2a", 0.75, 0.25, 0], ["Zn", "2c", 0.25, 0.25, 0.2508], ["Sn", "2c", 0.25, 0.25, 0.7144]], "relaxed_in": "r²SCAN", "starting_structure": "a calculated one from the Alexandria database"}, "values": {"mean_charges_e": {"Ni": -0.35, "Zn": 0.14, "Sn": 0.21}, "mean_basin_volumes_Å3": {"Ni": 13.1, "Zn": 14.2, "Sn": 21.8}}, "ground_state": {"method": "r²SCAN", "program": "our DFT code", "energy_above_hull_meV_per_atom": 62, "magnetic_order": "none"}, "notes_on_the_results": {"notes": ["The remaining notes are on the crystal's structure and ground state.", "The crystal's relaxation began in space group P2_1/m with 6 atoms in the primitive cell, and ended within 0.03 Å of the higher symmetry of space group P4/nmm.", "Another structure of this formula, one from OQMD in space group F-43m, lies 26 meV per atom below the crystal."]}, "run_times": {"this_property": ["Our DFT code, r²SCAN single point with Bader charges (6 atoms, 864 k-points): 46 s on 4 vCPUs (Intel Xeon)."]}}